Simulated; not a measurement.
{"formula": "CdF2", "space_group": "Fm-3m", "property": "spin–orbit splittings at the band edges", "method": {"name": "r²SCAN with spin–orbit coupling", "program": "our DFT code", "known_error": "In our tests on 11 semiconductors with no atom heavier than tellurium, r²SCAN's split-off energies were typically 5% under the measured ones (in Carrier and Wei, arXiv:cond-mat/0403409), while its gaps are usually too narrow, and its spin splittings have had only one test against measurement (Sakano et al., arXiv:1205.3005)."}, "notes": ["The bands, and so the gap, were made self-consistent with spin–orbit coupling, with no atom moved.", "The crystal has an inversion, which with time reversal keeps every level twofold, so no band's spins are split.", "The remaining notes are on the crystal's structure and ground state.", "The gap of a halide in r²SCAN is typically 25 to 35% too narrow, by our tests."], "values": {"r²SCAN_gap_without_the_coupling_eV": 3.79, "r²SCAN_gap_with_the_coupling_eV": 3.79, "valence_top_at": "W", "conduction_bottom_at": "Γ", "valence_spin_splitting_meV": 0, "valence_spin_splitting_coefficient_α_eV_Å": 0, "conduction_spin_splitting_meV": 0, "conduction_spin_splitting_coefficient_α_eV_Å": 0}, "measured": ["The measured band gap is 7.8 eV, an indirect gap, at an unstated temperature, taken here to be of the form with space group Fm-3m (quoted by Cadelano and Cappellini, arXiv:1107.5962, 2011).", "A measured gap includes the effects of vibrations and of spin–orbit coupling, which usually narrow it, and an optical one is lower again by the exciton's binding. Where the gap is indirect, a value that isn't said to be direct or indirect may be the lowest direct gap.", "Measured: band gap 8.0 eV (approximate value)."], "structure": {"cell": {"a": 5.389}, "sites": [["Cd", "4a", 0, 0, 0], ["F", "8c", 0.25, 0.25, 0.25]], "relaxed_in": "r²SCAN", "starting_structure": "a measured one from the Crystallography Open Database"}, "ground_state": {"method": "r²SCAN", "program": "our DFT code", "energy_above_hull_meV_per_atom": 0, "magnetic_order": "none"}, "notes_on_the_results": {"notes": ["Without the coupling, neither edge is a threefold level that lies clear of the other bands, so no split-off energy is given.", "The remaining notes are on the crystal's structure and ground state.", "Only estimates put some other structures of this formula higher, so one may still be lower. They rest on stored DFT results in our DFT code's r²SCAN+rVV10 and VASP's r²SCAN+D4, shifted by a fit to the scale of our DFT code's r²SCAN. Only the shift depends on structures that a learned potential relaxed."]}, "run_times": {"this_property": ["Our DFT code, r²SCAN+SOC single point with band energies (3 atoms, 6×6×6 k-mesh, with a search for the band edges over many further k-points): 4 s on 4 vCPUs (AMD EPYC)."]}}